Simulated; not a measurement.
{"formula": "MgMn3C", "space_group": "P4mm", "property": "Bader charges", "method": {"name": "r²SCAN, with Bader's analysis of the density", "program": "our DFT code", "known_error": "In our tests on over 100 crystals, our DFT code's and VASP's mean charges of an element differed by 0.01 e in the median, and by about 0.3 e at most, in perchlorates, where our DFT code's match a calculation with all the electrons."}, "notes": ["Sites are numbered by element in the order of the structure's list, and are given only where an element's atoms differ by 0.05 e or more.", "A Bader charge is not an oxidation state: in a salt it's usually smaller, and in an alloy it also counts how the atoms share the space.", "Our own script averages the atoms' charges, and gives any maximum of the density on a bond between two like atoms of a non-metal or metalloid to those atoms.", "Electrons between the atoms, as in an electride, count as an atom's unless the density has a maximum there.", "The remaining notes are on the crystal's structure and ground state.", "r²SCAN can give a metal moments that are too large, or that the real one lacks, and can choose the wrong order.", "r²SCAN's large moments on Mn made several metals' volumes over 5% too large in our tests."], "caution": "The crystal's structure or ground state is in some doubt; see the notes after the results.", "structure": {"cell": {"a": 4.124, "c": 3.937}, "sites": [["Mg", "1a", 0, 0, 0], ["Mn", "1b", 0.5, 0.5, 0.0162], ["Mn", "2c", 0.5, 0, 0.5068], ["C", "1b", 0.5, 0.5, 0.5224]], "relaxed_in": "r²SCAN", "starting_structure": "a calculated one from the Alexandria database"}, "values": {"mean_charges_e": {"Mg": 1.5, "Mn": 0.11, "C": -1.83}, "charges_of_unlike_sites_e": {"Mn1": 0.06, "Mn2": 0.14}, "mean_basin_volumes_Å3": {"Mg": 6.1, "Mn": 16.3, "C": 11.9}}, "ground_state": {"method": "r²SCAN", "program": "our DFT code", "energy_above_hull_meV_per_atom": 6, "magnetic_order": "antiferromagnetic"}, "notes_on_the_results": {"notes": ["The remaining notes are on the crystal's structure and ground state.", "The crystal's relaxation began in space group Pm-3m with 5 atoms in the primitive cell, and didn't keep that symmetry.", "Against the structure on which the magnetic orders were first compared, the lowest one's relaxation strains the crystal by up to 3.0% and shifts atoms by up to 0.05 Å."]}, "run_times": {"this_property": ["Our DFT code, r²SCAN single point with Bader charges (10 atoms, 864 k-points, spin-polarised): 22 s on 16 vCPUs (AMD EPYC)."]}}